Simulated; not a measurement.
{"formula": "Ta5Mn", "space_group": "Cmmm", "property": "Bader charges", "method": {"name": "r²SCAN, with Bader's analysis of the density", "program": "our DFT code", "known_error": "In our tests on over 100 crystals, our DFT code's and VASP's mean charges of an element differed by 0.01 e in the median, and by about 0.3 e at most, in perchlorates, where our DFT code's match a calculation with all the electrons."}, "notes": ["Sites are numbered by element in the order of the structure's list, and are given only where an element's atoms differ by 0.05 e or more.", "A Bader charge is not an oxidation state: in a salt it's usually smaller, and in an alloy it also counts how the atoms share the space.", "Our own script averages the atoms' charges, and gives any maximum of the density on a bond between two like atoms of a non-metal or metalloid to those atoms.", "Electrons between the atoms, as in an electride, count as an atom's unless the density has a maximum there.", "The values leave out spin–orbit coupling.", "The remaining notes are on the crystal's structure and ground state.", "r²SCAN can give a metal moments that are too large, or that the real one lacks, and can choose the wrong order."], "caution": "The crystal's structure or ground state is in some doubt; see the notes after the results.", "structure": {"cell": {"a": 4.589, "b": 13.667, "c": 3.284}, "sites": [["Ta", "2a", 0, 0, 0], ["Ta", "4i", 0, 0.3367, 0], ["Ta", "4j", 0, 0.1648, 0.5], ["Mn", "2c", 0.5, 0, 0.5]], "relaxed_in": "r²SCAN", "starting_structure": "a calculated one from the Alexandria database"}, "values": {"mean_charges_e": {"Ta": 0.07, "Mn": -0.36}, "charges_of_unlike_sites_e": {"Ta1": 0.16, "Ta2": 0.13, "Ta3": -0.03}, "mean_basin_volumes_Å3": {"Ta": 17.6, "Mn": 14.9}}, "ground_state": {"method": "r²SCAN", "program": "our DFT code", "energy_above_hull_meV_per_atom": 88, "magnetic_order": "antiferromagnetic"}, "notes_on_the_results": {"notes": ["The remaining notes are on the crystal's structure and ground state.", "Another structure of this formula, one from Alexandria in space group P4/mmm, lies 35 meV per atom below the crystal."]}, "run_times": {"this_property": ["Our DFT code, r²SCAN single point with Bader charges (12 atoms, 432 k-points, spin-polarised): 48 s on 16 vCPUs (Intel Xeon)."]}}